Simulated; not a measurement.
{"formula": "Ag2In2GeSe6", "space_group": "Cc", "property": "the gap and the moments in a hybrid functional", "method": {"name": "a hybrid functional, starting from the crystal as relaxed in r²SCAN+rVV10", "program": "dft", "settings": {"hybrid": "B3LYP"}, "run_in": "B3LYP", "as_run": ["The DFT code calculated the crystal as relaxed in r²SCAN+rVV10, with no atom moved, in B3LYP, which has 20% exact exchange at every range, with parameters fitted to molecules."], "in_general": "Bands and any moments are made self-consistent in the hybrid from the ground state's magnetic order, with atoms held and without spin–orbit coupling. The less a crystal screens, the more exact exchange it needs. In our tests against 125 nonmagnetic solids' measured gaps, HSE06 was mostly nearer where PBE0 gave under 5 eV, which averaged 0.5 too wide. PBE0 was nearer above. Beyond 6.5 eV both fell short. The DFT code gives the levels and the moments, and our own scripts find the band edges among them."}, "notes": ["The DFT code calculated the crystal as relaxed in r²SCAN+rVV10, with no atom moved, in B3LYP, which has 20% exact exchange at every range, with parameters fitted to molecules."], "structure": {"cell": {"a": 12.758, "b": 7.512, "c": 12.707, "beta": 109.69}, "sites": [["Ag", "4a", 0, 0.0906, 0], ["Ag", "4a", 0.2044, 0.2883, 0.6659], ["In", "4a", 0.0231, 0.4051, 0.3102], ["In", "4a", 0.3406, 0.0632, 0.0084], ["Ge", "4a", 0.2747, 0.2364, 0.2502], ["Se", "4a", 0.0135, 0.2612, 0.4942], ["Se", "4a", 0.1953, 0.0082, 0.8072], ["Se", "4a", 0.1967, 0.2666, 0.0567], ["Se", "4a", 0.2305, 0.4863, 0.3374], ["Se", "4a", 0.3941, 0.2347, 0.6217], ["Se", "4a", 0.4674, 0.2455, 0.2949]], "relaxed_in": "r²SCAN+rVV10", "starting_structure": "a measured one from the Crystallography Open Database"}, "values": {"band_gap_by_B3LYP_in_eV": 1.64}, "notes_on_the_results": {"notes": ["Band gap (B3LYP): 1.64 eV, direct, at Γ. r²SCAN+rVV10's own gap is 0.77 eV, and direct."]}, "run_times": {"this_calculation": ["B3LYP single point (22 atoms, 30 k-points): 54 s on 32 vCPUs (AMD EPYC).", "B3LYP single point with band energies (22 atoms, 30 k-points, bands at 4 k-points): 2.5 min on 32 vCPUs (Intel Xeon).", "Together these used 1.8 vCPU-hours."]}}